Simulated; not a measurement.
{"what": "Decomposition of SiI3CH2CHCH2 in the gas", "formula": "SiC3H5I3", "about": "The first step by which one uncharged molecule falls into two, in the gas, which competes with atomic layer deposition. Routes of several steps, chains of radicals, reactions between molecules and those on surfaces weren't searched, and any of them can be far faster. The molecule is a precursor, a co-reactant or a possible by-product of a cycle that deposits a conductor, and may never have been made. Formulas show which atoms are joined, and no multiple bonds.", "method": {"program": "The DFT code, in Gaussian basis sets, with all electrons and scalar relativity (X2C), but for the values that are marked as in plane waves.", "search": "The learned potential OrbMol-v2 searched each species' shapes, conformers and spins. It also ranked the breaking of every bond outside a ring, and the usual eliminations, in which an atom or group moves through a ring of up to six to another that then leaves. It sought the saddles of up to six with low products. DFT followed the loss of each ligand from a metal, and what the potential found likeliest of the rest. Retro-ene steps, those that break two bonds of a ring, and most within one alkyl group weren't searched.", "structures": "The lowest few forms of each low spin, and the saddles, were relaxed in PBE0-D3(BJ), which also gave the harmonic vibrations. That used x2c-TZVPPall on C and H, and the energies' basis on other atoms.", "energies": "Single points on those structures, each with a search for lower electronic states, in x2c-TZVPPall (quadruple zeta from K on) with added diffuse functions, and with no counterpoise correction. Open shells are unrestricted, and so is a singlet where that lowers it. Each species has the spin that is lowest in ωB97M-V, which is the main method, and a saddle has the molecule's. ωB97M(2) is a double hybrid, which can fail badly for a partly filled d shell.", "CCSD(T)": "On restricted Hartree–Fock orbitals, in x2c-TZVPPall, plus MP2's change on going to x2c-QZVPPall with added diffuse functions. Hf to Hg instead have cc-pwCVTZ-PP and cc-pwCVQZ-PP, with core potentials. The valence is correlated, with any shells just under it. It isn't extrapolated to a complete basis.", "plane_waves": "Four functionals that are used on metals' surfaces are shown for comparison, and enter no rate. They are PAW single points on the same structures and spins, with 10 Å or more between periodic images, and cutoffs centred on 510 or 570 eV. RPBE has no dispersion, and optB88-vdW is close kin to rev-vdW-DF2, so their agreement shows little.", "thermal_terms": "An ideal gas of rigid rotors with unscaled harmonic vibrations, in one conformer. The entropy of modes under about 100 cm⁻¹ is damped by Grimme's formula. All the methods share these terms, and the spin–orbit shift.", "charges_and_bond_orders": "Intrinsic charges come from the DFT code's own form of intrinsic atomic orbitals, and bond orders are Wiberg–Mayer indices in similar orbitals.", "rates": "A channel with a saddle has transition-state theory's rate, with no tunnelling. One without is a rough ceiling, as no path was calculated: the equilibrium constant, times the rate at which its products would rejoin at every collision of hard spheres 5 Å across. That ceiling and kT/h cap every channel. A barrier to rejoining, a change of spin or the need to line up can make the real rate lower by powers of ten. Each is then slowed to 100 Pa of N2 by Lindemann and Hinshelwood's formula, with strong collisions and harmonic states. They're forward rates alone, and an error of 10 kJ/mol changes one 8-fold at 300 °C. The shared entropies' error can be tenfold too, and isn't in the spread."}, "check_against_measurements": "On 36 measured main-group bond enthalpies (nearly all to H, halogens or alkyls, and none of them to Ga or In), ωB97M-V is off by a mean of 10 kJ/mol (3.1%), and passes the marks that were set beforehand. A check on 9 measured activation energies (of β-hydride elimination from alkyls of B, Al and Ga, and of the decay of SiH4, Si2H6 and GeH4) missed its marks, as only 5 gave a saddle in PBE0. With ωB97M-V added for such saddles, 9 of the same cases give one, and ωB97M-V is off by a mean of 10 kJ/mol (6.3%), and most on Si2H6, whose saddle lies under its products. Its changes between like molecules are 83% off, and too few are clear for a verdict. Those had too few cases like this molecule's fastest channel to check it. Against 5 measured rates of silanes' and aluminium alkyls' eliminations at high pressure, the rates were off by a mean factor of 18.1 in ωB97M-V, 19.8 in PBE0-D3(BJ) and 86.0 in r²SCAN-D4. As free-energy barriers, in ωB97M-V, 8 differences between them of over 0.2 eV (0.68 on average) were 29% off, and 100% had the right sign. So ωB97M-V missed our pass mark (tenfold, with differences under 50% off and 85% right in sign). No transition metal's rate was checked, nor the slowing at low pressure.", "searched": {"starts_of_the_molecule": 32, "channels_ranked_by_the_learned_potential": 11, "saddles_sought": 3, "saddles_that_it_found": 2}, "doubts": ["A molecule with a ring or a multiple bond often falls apart fastest by a shift of hydrogen, a retro-ene step or its ring's opening, which the total lacks.", "Some of these results are doubtful; see the notes after them."], "channels": [{"reaction": "SiI3CH2CHCH2 → CH2CHCH2 + SiI3", "how": "a covalent bond breaks", "products_less_the_molecule": {"enthalpy_at_298_K_kJ_per_mol": {"ωB97M-V": 292.2, "PBE0-D3(BJ)": 269.1, "r²SCAN-D4": 245.0, "ωB97M(2)": 297.9, "CCSD(T)": 291.5}, "agreement": "They agree on its sign, and span 53 kJ/mol, or 18% of ωB97M-V's.", "the_same_in_plane_waves": {"rev-vdW-DF2": 251.7, "r²SCAN+rVV10": 247.6, "optB88-vdW": 248.9, "RPBE": 210.9}, "spin–orbit_shift_within_those_kJ_per_mol (self-consistent two-component PBE0's)": -2.1, "PBE0-D3(BJ)_entropy_at_298_K_and_1_bar_J_per_mol_K": 173}, "ceiling_on_the_forward_rate_at_300_°C": {"log10_per_s_in_100_Pa_of_N2": {"ωB97M-V": -7.6, "PBE0-D3(BJ)": -5.4, "r²SCAN-D4": -3.3, "ωB97M(2)": -8.1, "CCSD(T)": -7.5}, "in_ωB97M-V": {"at_high_pressure": {"log10_per_s": -7.6, "Arrhenius_energy_kJ_per_mol": 294, "log10_of_the_prefactor_per_s": 19.2}, "log10_of_the_share_of_10_Pa_of_this_reactant_that_this_step_alone_would_split_at_equilibrium": -6.7}}}, {"reaction": "SiI3CH2CHCH2 → SiI2CH2CHCH2 + I", "how": "a covalent bond breaks", "products_less_the_molecule": {"enthalpy_at_298_K_kJ_per_mol": {"ωB97M-V": 288.1, "PBE0-D3(BJ)": 285.8, "r²SCAN-D4": 276.0, "ωB97M(2)": 298.7, "CCSD(T)": 293.9}, "agreement": "They agree on its sign, and span 23 kJ/mol, or 8% of ωB97M-V's.", "the_same_in_plane_waves": {"rev-vdW-DF2": 274.7, "r²SCAN+rVV10": 278.9, "optB88-vdW": 271.7, "RPBE": 244.5}, "spin–orbit_shift_within_those_kJ_per_mol (self-consistent two-component PBE0's)": -31.6, "PBE0-D3(BJ)_entropy_at_298_K_and_1_bar_J_per_mol_K": 141}, "ceiling_on_the_forward_rate_at_300_°C": {"log10_per_s_in_100_Pa_of_N2": {"ωB97M-V": -9.2, "PBE0-D3(BJ)": -9.0, "r²SCAN-D4": -8.1, "ωB97M(2)": -10.1, "CCSD(T)": -9.7}, "in_ωB97M-V": {"at_high_pressure": {"log10_per_s": -9.2, "Arrhenius_energy_kJ_per_mol": 289, "log10_of_the_prefactor_per_s": 17.1}, "log10_of_the_share_of_10_Pa_of_this_reactant_that_this_step_alone_would_split_at_equilibrium": -7.4}}}, {"reaction": "SiI3CH2CHCH2 → SiI2CHCHCH2 + HI", "how": "H moves from C to I through a ring of 4 atoms, and the bond between that I and Si breaks", "products_less_the_molecule": {"enthalpy_at_298_K_kJ_per_mol": {"ωB97M-V": 287.5, "PBE0-D3(BJ)": 284.6, "r²SCAN-D4": 267.9, "ωB97M(2)": 287.9, "CCSD(T)": 278.5}, "agreement": "They agree on its sign, and span 20 kJ/mol, or 7% of ωB97M-V's.", "the_same_in_plane_waves": {"rev-vdW-DF2": 252.3, "r²SCAN+rVV10": 272.6, "optB88-vdW": 254.6, "RPBE": 225.5}, "spin–orbit_shift_within_those_kJ_per_mol (self-consistent two-component PBE0's)": -0.1, "PBE0-D3(BJ)_entropy_at_298_K_and_1_bar_J_per_mol_K": 153}, "saddle": {"notes": "It's the lowest of 32 tries with the learned potential, refined in PBE0-D3(BJ). It was followed downhill to both sides in PBE0-D3(BJ).", "over_the_molecule": {"enthalpy_at_298_K_kJ_per_mol": {"ωB97M-V": 301.5, "PBE0-D3(BJ)": 275.2, "r²SCAN-D4": 257.4, "ωB97M(2)": 298.5, "CCSD(T)": 287.6}, "agreement": "They agree on its sign, and span 44 kJ/mol, or 15% of ωB97M-V's.", "the_same_in_plane_waves": {"rev-vdW-DF2": 240.3, "r²SCAN+rVV10": 259.4, "optB88-vdW": 242.1, "RPBE": 239.0}, "spin–orbit_shift_within_those_kJ_per_mol (self-consistent two-component PBE0's)": -1.0, "PBE0-D3(BJ)_entropy_at_298_K_and_1_bar_J_per_mol_K": 7}, "in_PBE0-D3(BJ)": {"imaginary_wavenumber_cm⁻¹": 552, "breaking": [{"bond": "C–H", "length_Å": 1.467, "PBE0_order": 0.36}, {"bond": "Si–I", "length_Å": 4.045, "PBE0_order": 0.0}], "forming": [{"bond": "I–H", "length_Å": 1.842, "PBE0_order": 0.57}], "atoms_Å": "C 0.000 0.000 0.000; H 0.634 0.629 -0.613; H -0.400 -0.897 -0.454; C -0.314 0.334 1.249; H -0.999 -0.291 1.814; C 0.180 1.536 1.929; H -0.454 1.939 2.720; H 0.049 2.639 0.971; Si 1.880 1.782 2.305; I 3.627 0.788 1.016; I 2.501 3.756 3.492; I -0.391 3.954 -0.243"}}, "forward_rate_at_300_°C": {"log10_per_s_in_100_Pa_of_N2": {"ωB97M-V": -14.0, "PBE0-D3(BJ)": -11.6, "r²SCAN-D4": -10.0, "ωB97M(2)": -13.8, "CCSD(T)": -12.8}, "in_ωB97M-V": {"at_high_pressure": {"log10_per_s": -14.0, "Arrhenius_energy_kJ_per_mol": 307, "log10_of_the_prefactor_per_s": 13.9}, "log10_of_the_share_of_10_Pa_of_this_reactant_that_this_step_alone_would_split_at_equilibrium": -7.0}}}, {"reaction": "SiI3CH2CHCH2 → CH2CHCH2I + SiI2", "how": "an elimination", "products_less_the_molecule": {"enthalpy_at_298_K_kJ_per_mol": {"ωB97M-V": 261.2, "PBE0-D3(BJ)": 271.2, "r²SCAN-D4": 266.7, "ωB97M(2)": 265.8, "CCSD(T)": 261.5}, "agreement": "They agree on its sign, and span 10 kJ/mol, or 4% of ωB97M-V's.", "the_same_in_plane_waves": {"rev-vdW-DF2": 229.3, "r²SCAN+rVV10": 269.4, "optB88-vdW": 229.3, "RPBE": 200.6}, "spin–orbit_shift_within_those_kJ_per_mol (self-consistent two-component PBE0's)": -1.5, "PBE0-D3(BJ)_entropy_at_298_K_and_1_bar_J_per_mol_K": 182}, "saddle": "In 48 tries the learned potential found no saddle that joins these, which doesn't show that there is none. It has no rate."}], "these_channels_together": {"conditions": "10 Pa of the vapour in 100 Pa of N2. In ωB97M-V at 300 °C the fastest is SiI3CH2CHCH2 → CH2CHCH2 + SiI3, which has only a ceiling. It's for single molecules, with no oligomer counted.", "fastest_of_them_at_300_°C": "the same in every method", "log10_of_the_ceiling_on_the_forward_rate_per_s": {"100 °C": {"ωB97M-V": -21.9, "PBE0-D3(BJ)": -18.7, "r²SCAN-D4": -15.3, "ωB97M(2)": -22.7, "CCSD(T)": -21.8}, "200 °C": {"ωB97M-V": -13.2, "PBE0-D3(BJ)": -10.7, "r²SCAN-D4": -8.0, "ωB97M(2)": -13.8, "CCSD(T)": -13.1}, "300 °C": {"ωB97M-V": -7.5, "PBE0-D3(BJ)": -5.4, "r²SCAN-D4": -3.3, "ωB97M(2)": -8.1, "CCSD(T)": -7.5}, "400 °C": {"ωB97M-V": -3.6, "PBE0-D3(BJ)": -1.8, "r²SCAN-D4": 0.0, "ωB97M(2)": -4.0, "CCSD(T)": -3.5}}, "spread_across_methods_in_powers_of_ten": {"100 °C": 7.4, "200 °C": 5.8, "300 °C": 4.8, "400 °C": 4.0}, "°C_at_which_the_ceiling_on_the_forward_rate_reaches_0.01_per_s": {"ωB97M-V": 450, "PBE0-D3(BJ)": 395, "r²SCAN-D4": 335, "ωB97M(2)": 465, "CCSD(T)": 450}, "°C_at_which_SiI3CH2CHCH2 → CH2CHCH2 + SiI3_alone_would_split_1%_of_10_Pa_of_its_reactant_at_equilibrium": {"ωB97M-V": 600, "PBE0-D3(BJ)": 535, "r²SCAN-D4": 465, "ωB97M(2)": 620, "CCSD(T)": 600}}, "species": [{"species": "SiI3CH2CHCH2", "spin_in_ωB97M-V": "singlet", "in_PBE0-D3(BJ)": {"bond_lengths_Å": {"C–H": [1.08, 1.09], "C–C": [1.33, 1.49], "Si–C": [1.88], "Si–I": [2.43, 2.44]}, "dipole_moment_D": 1.49, "highest_filled_level_eV": -7.47, "orbital_gap_eV": 5.58, "zero_point_energy_kJ_per_mol": 194.5, "entropy_at_298_K_J_per_mol_K": 459, "atoms_Å": "C 0.000 0.000 0.000; H 0.072 0.283 -1.044; H -0.002 -1.058 0.227; C -0.080 0.910 0.962; H -0.139 0.587 1.997; C -0.049 2.379 0.734; H -0.786 2.905 1.347; H -0.232 2.633 -0.313; Si 1.611 3.142 1.166; I 3.341 2.260 -0.302; I 2.176 2.635 3.484; I 1.462 5.559 0.879"}}, {"species": "SiI2CH2CHCH2", "spin_in_ωB97M-V": "doublet", "in_PBE0-D3(BJ)": {"bond_lengths_Å": {"C–H": [1.08, 1.09], "C–C": [1.33, 1.49], "Si–C": [1.9], "Si–I": [2.45]}, "atoms_Å": "C 0.000 0.000 0.000; H -0.085 -0.610 0.890; H -0.716 -0.179 -0.795; C 0.945 0.926 -0.111; H 1.655 1.064 0.699; C 1.152 1.780 -1.308; H 0.280 1.777 -1.967; H 1.383 2.814 -1.040; Si 2.615 1.175 -2.359; I 2.126 -1.057 -3.236; I 4.635 1.148 -0.967"}}, {"species": "I", "spin_in_ωB97M-V": "doublet"}, {"species": "CH2CHCH2", "spin_in_ωB97M-V": "doublet", "in_PBE0-D3(BJ)": {"bond_lengths_Å": {"C–H": [1.08, 1.09], "C–C": [1.38]}, "atoms_Å": "C 0.000 0.000 0.000; H -0.491 -0.915 0.302; H 0.839 0.341 0.595; C -0.421 0.713 -1.101; H -1.267 0.323 -1.661; C 0.154 1.884 -1.545; H -0.220 2.401 -2.418; H 1.000 2.319 -1.027"}}, {"species": "SiI3", "spin_in_ωB97M-V": "doublet", "in_PBE0-D3(BJ)": {"bond_lengths_Å": {"Si–I": [2.44]}, "atoms_Å": "I 0.000 0.000 0.000; Si -1.176 -0.958 -1.918; I -1.330 -3.389 -1.709; I -3.401 0.029 -2.149"}}, {"species": "SiI2CHCHCH2", "spin_in_ωB97M-V": "singlet", "in_PBE0-D3(BJ)": {"bond_lengths_Å": {"C–H": [1.08, 1.09], "C–C": [1.34, 1.44], "Si–C": [1.71], "Si–I": [2.4]}, "atoms_Å": "C 0.000 0.000 0.000; H 0.063 0.964 -0.488; H -0.559 -0.055 0.927; C 0.590 -1.081 -0.525; H 1.139 -0.968 -1.457; C 0.554 -2.393 0.054; H 0.010 -2.532 0.985; Si 1.300 -3.796 -0.587; I 2.562 -3.785 -2.629; I 1.156 -5.931 0.495"}}, {"species": "HI", "spin_in_ωB97M-V": "singlet", "in_PBE0-D3(BJ)": {"bond_lengths_Å": {"I–H": [1.61]}, "atoms_Å": "I 0.000 0.000 0.000; H -0.217 1.448 -0.671"}}, {"species": "CH2CHCH2I", "spin_in_ωB97M-V": "singlet", "in_PBE0-D3(BJ)": {"bond_lengths_Å": {"C–H": [1.08, 1.09], "C–C": [1.33, 1.48], "C–I": [2.17]}, "atoms_Å": "C 0.000 0.000 0.000; H 0.656 -0.594 0.626; H -0.970 -0.418 -0.237; C 0.371 1.189 -0.456; H -0.298 1.760 -1.093; C 1.670 1.813 -0.142; H 2.256 1.233 0.564; H 1.576 2.841 0.200; I 2.904 1.983 -1.913"}}, {"species": "SiI2", "spin_in_ωB97M-V": "singlet", "in_PBE0-D3(BJ)": {"bond_lengths_Å": {"Si–I": [2.48]}, "atoms_Å": "I 0.000 0.000 0.000; Si 0.788 -1.321 -1.940; I 0.036 -3.612 -1.382"}}], "relaxed_again_in_plane_waves": {"method": "From the same search, relaxed in rev-vdW-DF2 with the spin held, and with vibrations by finite differences. Its entropy is harmonic, at 1 bar, with softer modes raised to 50 cm⁻¹.", "species": [{"species": "SiI3CH2CHCH2", "in_rev-vdW-DF2": {"spin": "singlet", "entropy_at_298_K_J_per_mol_K": 474, "wavenumbers_cm⁻¹_(imaginary_as_negative)": "41 56 68 70 105 111 147 202 274 380 402 409 577 716 762 906 923 986 1022 1129 1174 1290 1377 1412 1640 2934 2990 3048 3055 3137"}}]}, "notes_on_the_results": {"doubts": ["The total lacks SiI3CH2CHCH2 → CH2CHCH2I + SiI2, which has no rate but may be faster.", "The DFT code warned of CH2CHCH2 in CCSD(T) (reference not lowest), so that method's value is less sure."]}, "run_times": ["search over shapes, conformers and spins, with the learned potential OrbMol-v2, 8 runs (2 to 12 atoms): 8 to 54 s each on 4 vCPUs (AMD EPYC, Intel Xeon).", "rev-vdW-DF2 relaxations and vibrations in plane waves, in the DFT code (12 atoms): 1,097 s on 8 vCPUs (AMD EPYC).", "single points in four functionals in plane waves, in the DFT code, 10 runs (1 to 12 atoms): 49 to 307 s each on 8 vCPUs (AMD EPYC).", "PBE0-D3(BJ) relaxations and vibrations, in the DFT code, 3 runs (10 to 12 atoms): 203 to 414 s each on 8 vCPUs (AMD EPYC).", "single points in four functionals, with PBE0's charges and bond orders, in the DFT code, 4 runs (10 to 12 atoms): 106 to 205 s each on 8 vCPUs (AMD EPYC).", "survey of the ways to fall apart, with the learned potential OrbMol-v2 (12 atoms): 43 s on 4 vCPUs (Intel Xeon).", "PBE0 single points without and with spin–orbit coupling, in the DFT code, 2 runs (12 atoms): 15 to 21 s each on 8 vCPUs (AMD EPYC).", "CCSD(T) in a triple-zeta basis, and MP2 in a quadruple-zeta one, in the DFT code, 5 runs (4 to 12 atoms): 84 to 919 s each on 16 vCPUs (AMD EPYC).", "PBE0 single points without and with spin–orbit coupling, in the DFT code, 8 runs (1 to 11 atoms): 4 to 80 s each on 4 vCPUs (AMD EPYC).", "PBE0-D3(BJ) relaxations and vibrations, in the DFT code, 6 runs (1 to 9 atoms): 8 to 694 s each on 4 vCPUs (AMD EPYC).", "single points in four functionals, with PBE0's charges and bond orders, in the DFT code, 6 runs (1 to 9 atoms): 8 to 99 s each on 4 vCPUs (AMD EPYC).", "CCSD(T) in a triple-zeta basis, and MP2 in a quadruple-zeta one, in the DFT code, 2 runs (1 to 2 atoms): 5 s each on 4 vCPUs (AMD EPYC).", "CCSD(T) in a triple-zeta basis, and MP2 in a quadruple-zeta one, in the DFT code, 4 runs (3 to 9 atoms): 9 to 34 s each on 8 vCPUs (AMD EPYC).", "search for a saddle point, with the learned potential OrbMol-v2, 3 runs (12 atoms): 200 to 292 s each on 4 vCPUs (Intel Xeon).", "single points in four functionals in plane waves, in the DFT code, in which at least one calculation stopped for want of memory (10 atoms): 130 s on 8 vCPUs (AMD EPYC).", "single points in four functionals in plane waves, in the DFT code (10 atoms): 168 s on 16 vCPUs (AMD EPYC).", "PBE0-D3(BJ) saddle search and vibrations, in the DFT code (12 atoms): 1,856 s on 8 vCPUs (AMD EPYC)."]}